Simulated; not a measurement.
{"formula": "Cs2AgH3", "space_group": "C2/c", "property": "refractive index and optical absorption", "method": {"name": "r²SCAN by independent particles, moved to HSE06's gap, without excitons, local fields, phonons or spin–orbit coupling", "program": "dft", "known_error": "In our tests on 54 crystals with direct gaps over 1.2 eV, it missed the refractive index measured below the gap by 3% on average, while Abbe numbers were about a quarter too high, and absorption near the edge was often only half the measured."}, "notes": ["The onsets share the error of HSE06's gap. In our tests on 80 compounds of Cu or Ag, HSE06 missed the measured gap by 0.35 eV on average, and was usually too narrow.", "Coordinates of k are in the reciprocal axes of the conventional cell.", "The remaining notes are on the crystal's structure and ground state.", "The gap in r²SCAN is typically 20 to 30% too narrow, by our tests."], "structure": {"cell": {"a": 11.29, "b": 7.381, "c": 8.532, "beta": 118.35}, "sites": [["Cs", "8f", 0.1607, 0.1788, 0.1836], ["Ag", "4e", 0, 0.5952, 0.25], ["H", "4e", 0, 0.8397, 0.25], ["H", "8f", 0.1361, 0.4754, 0.4261]], "relaxed_in": "r²SCAN", "starting_structure": "a guess, made by putting other elements into another crystal's structure, and relaxing or resizing it with learned potentials"}, "values": {"refractive_index_at_long_wavelengths": 1.82, "electronic_permittivity": 3.32, "refractive_index_at_589_nm": 1.9, "refractive_index_at_589_nm_by_polarisation": {"at 26° from a": 1.87, "at 55° from c": 1.9, "along b": 1.92}, "birefringence_at_long_wavelengths": 0.044, "birefringence_at_589_nm": 0.05, "abbe_number": 13, "onset_of_direct_absorption_at_1_per_μm_eV": 3.21, "onset_above_band_gap_eV": 0.36, "onset_of_direct_absorption_at_10_per_μm_eV": 3.96, "direct_absorption_at_589_nm_per_μm": 0, "efficiency_of_an_ideal_solar_cell_0.5_μm_thick_by_direct_absorption_percent": 2.4}, "ground_state": {"method": "r²SCAN", "program": "dft", "energy_above_hull_meV_per_atom": 11, "magnetic_order": "none"}, "notes_on_the_results": {"notes": ["Every transition is moved up by 0.59 eV, which makes the least direct gap 3.09 eV, as in HSE06. The band gap in HSE06 is 2.85 eV, and without phonons nothing is absorbed between the two.", "The transition across r²SCAN's least direct gap, at the zone-boundary point k = (1, 0, 0), is forbidden or nearly so: its Kane energy 2|p|²/m is under 0.01 eV. The first transition at that point whose mean Kane energy is 1 eV or more lies 1.45 eV higher.", "Some polarisation reaches 1 per μm at 3.18 eV, and at 3.55 eV all of them do, a spread of 0.37 eV. The first polarisation lies at 18° from c and the last perpendicular to the bc plane, 70° apart.", "Up to 10 eV, the mean ε₂, smoothed by 0.1 eV, has a peak of 3.6 at 6.1 eV.", "Sunlight (AM1.5G) offers 2.8 mA/cm² above the band gap of 2.85 eV, of which a film 500 nm thick on a mirror, with no reflection at its front, absorbs 1.0 by direct transitions. With only the radiative loss of a perfect absorber with that gap, a film's efficiency would be 2.4%.", "The remaining notes are on the crystal's structure and ground state.", "The crystal lies 11 meV per atom above another structure of this formula, one from our own calculations in space group P2_1/c."]}, "run_times": {"this_property": ["HSE06 single point with band energies (12 atoms, 36 k-points, bands at 3 k-points): 11 s on 16 vCPUs (Intel Xeon).", "r²SCAN single point with independent-particle optics (12 atoms, 60 k-points, 30-point k-mesh for the optics, 97 bands, k·p interpolation between the k-points): 66 s on 4 vCPUs (Intel Xeon).", "r²SCAN single point with independent-particle optics (12 atoms, 60 k-points, 1 k-point for the optics, 22 empty bands): 20 s on 4 vCPUs (Intel Xeon).", "Together these used 8.7 vCPU-minutes."]}}